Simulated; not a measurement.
{"material": "Nb(110) on Sn-ended Zr₂SnC(0001) (211 MAX structure)", "family": "metal films on conducting carbides and nitrides", "design": {"metal": "Nb(110)", "substrate": "Zr2SnC(0001):Sn"}, "interface": "Nb(110) on Sn-ended Zr₂SnC(0001) (211 MAX structure)", "metal_structure": "bcc", "model": "A clean film on a clean face, at 0 K. It is strained to a common cell with at least six of its atoms to a layer, and never to a smaller one or a multiple of that, even where the two lattices match, so it usually meets the face at many different sites. The work of adhesion is the work to part them, or twice the metal's surface energy if that is less. The contact angle follows from it by the Young–Dupré equation.", "method": "r²SCAN+rVV10 with PAW at 450 eV, in the DFT code. The learned potential PET-MAD searched for the face's reconstruction and the film's placing, and DFT relaxed the lowest that it found, with the ceramic's lower half held and the film's outer layers rigid. There is no dipole correction. Each material's crystal and surface energy, and an insulator's band edges, were calculated once beforehand, and aren't among this design's timed runs.", "check_against_measurements": {"summary": "The work of adhesion was compared with published wetting, mostly read at second hand (Samsonov 1980, Xiao 1996, Nicholas 1998, Frage 2002, and others). Nearly all is of liquid drops, whose works were divided by 0.78, the median ratio of the liquids' measured tensions to the calculated surface energies. Only six pairs on these crystals were scored, too few for a verdict. Changes between Ag, Cu, Co and Ni on TiN were 0.89 J/m² off, against 1.68 for predicting none. The one change of substrate was 2.7 J/m² off, against a single doubtful angle for Co on ZrN, so the least change is supported only for a change of metal. On TiN and TiC, Ag, Cu, Co and Sn came out 0.5 to 1.2 J/m² too high. Pairs that reacted in the laboratory or were disputed were left out, though some are allowed here, such as Co on TiC. The angle was not scored, and the height is unchecked. Those six are all on the rock salt structure. Two that were found later, Cu on Mo₂C and Ag on Ti₂SnC, were missed by 0.1 and 0.2 J/m². The second was calculated to wet fully, so its value is just twice silver's surface energy. The other structures are unchecked, as are films of Sb, Bi and compounds.", "properties": {"work of adhesion": {"bar": "missed, with an error in a change of 1.30 J/m² where at most 0.45 was allowed, on 4 independent changes where 8 were needed", "least_change_taken_as_resolved": "1.5 J/m²"}}}, "known_limit": "The work to part is the strained film's, while the metal's surface energy is the unstrained one. The contact angle, the cap on the work of adhesion and any interface energy therefore mix the two, and may be biased where the strain changes the film's area by over 5%, as it does in this cell. The size of that bias wasn't calculated.", "warnings": ["This face's ending names its highest atoms, or an ionic crystal's highest cation, which needn't make up its whole outer plane."], "work_of_adhesion_J_per_m2": 3.32, "work_to_part_J_per_m2": 3.32, "work_to_part_before_sides_relax_J_per_m2": 3.54, "work_to_part_by_PET_MAD_J_per_m2": 2.95, "given_back_as_sides_relax_J_per_m2": {"film": 0.1, "ceramic": 0.12}, "contact_angle_degrees": 70, "metal_surface_energy_J_per_m2": 2.48, "ceramic_surface_energy_mean_of_both_faces_J_per_m2": 2.14, "first_layer_above_highest_ceramic_atom_angstrom": 2.38, "first_layer_to_nearest_ceramic_atom": {"Nb–Sn": {"least_angstrom": 2.78, "mean_angstrom": 2.84, "film_atoms": 6, "film_atoms_near_the_least": 6, "near_means_within_angstrom": 0.35}, "Nb–Zr": {"least_angstrom": 4.87, "mean_angstrom": 5.03, "film_atoms": 6, "film_atoms_near_the_least": 6, "near_means_within_angstrom": 0.35}, "Nb–C": {"least_angstrom": 6.1, "mean_angstrom": 6.25, "film_atoms": 6, "film_atoms_near_the_least": 6, "near_means_within_angstrom": 0.35}}, "in_the_top_angstrom_of_a_cell_of_the_bare_face": "1 Sn", "area_angstrom2": 49.0, "film_principal_strains": [0.0423, 0.0212], "angle_as_laid_between_film_shortest_in_plane_bond_and_face_shortest_repeat_degrees": 19.1, "k_mesh": [5, 3, 1], "crystals": ["Zr₂SnC is indexed in P63/mmc, with a = 3.366 Å, c = 14.620 Å, as DFT relaxed it. It started from the Materials Project's entry mp-4613, which PET-MAD relaxed first."], "structure_relaxed_by_PET_MAD": {"cell_angstrom": [[5.048, -2.915, 0.0], [1.683, 8.744, 0.0], [0.0, 0.0, 32.613]], "elements": ["Sn", "Sn", "Sn", "Sn", "Sn", "Zr", "Zr", "Zr", "Zr", "Zr", "C", "C", "C", "C", "C", "Zr", "Zr", "Zr", "Zr", "Zr", "Sn", "Sn", "Sn", "Sn", "Sn", "Zr", "Zr", "Zr", "Zr", "Zr", "C", "C", "C", "C", "C", "Zr", "Zr", "Zr", "Zr", "Zr", "Nb", "Nb", "Nb", "Nb", "Nb", "Nb", "Nb", "Nb", "Nb", "Nb", "Nb", "Nb", "Nb", "Nb", "Nb", "Nb", "Nb", "Nb", "Nb", "Nb", "Nb", "Nb", "Nb", "Nb"], "positions_angstrom": [[4.781, 0.836, 17.772], [5.0, 6.83, 17.847], [1.561, 1.289, 17.728], [3.614, 4.018, 17.852], [1.681, 6.577, 17.736], [1.678, 4.822, 15.303], [5.018, -0.971, 15.293], [3.352, 1.962, 15.3], [5.074, 4.859, 15.314], [1.681, -0.969, 15.32], [3.36, 5.827, 14.097], [1.67, 2.908, 14.054], [5.056, 2.909, 14.082], [6.734, 5.823, 14.068], [3.34, 0.011, 14.071], [5.037, 0.973, 12.818], [3.353, -1.944, 12.827], [1.671, 0.973, 12.815], [3.368, 3.89, 12.826], [1.683, 6.796, 12.827], [1.683, 4.858, 10.399], [5.048, -0.972, 10.399], [3.366, 1.943, 10.399], [5.048, 4.858, 10.399], [1.683, -0.972, 10.399], [5.047, 0.976, 7.977], [3.364, -1.939, 7.977], [1.681, 0.976, 7.977], [3.364, 3.89, 7.977], [1.681, 6.805, 7.977], [3.364, 5.834, 6.723], [1.681, 2.919, 6.723], [5.047, 2.919, 6.723], [5.047, -2.91, 6.723], [3.364, 0.004, 6.723], [1.681, 4.862, 5.5], [5.047, -0.967, 5.5], [3.364, 1.947, 5.5], [5.047, 4.862, 5.5], [1.681, -0.967, 5.5], [5.806, 4.794, 20.159], [5.348, 1.915, 20.28], [6.557, 7.648, 20.156], [8.334, 3.292, 20.178], [7.793, 0.301, 20.373], [9.048, 6.115, 20.234], [7.431, 5.46, 22.468], [6.867, 2.569, 22.503], [6.292, -0.386, 22.531], [4.906, 6.916, 22.47], [4.34, 4.031, 22.496], [3.789, 1.076, 22.496], [5.884, 4.736, 24.783], [5.323, 1.821, 24.783], [6.445, 7.65, 24.783], [8.408, 3.278, 24.783], [7.847, 0.364, 24.783], [8.969, 6.193, 24.783], [7.426, 5.464, 27.113], [6.865, 2.55, 27.113], [6.304, -0.365, 27.113], [4.902, 6.922, 27.113], [4.341, 4.007, 27.113], [3.78, 1.092, 27.113]]}, "structure_relaxed_by_DFT": {"cell_angstrom": [[5.048, -2.915, 0.0], [1.683, 8.744, 0.0], [0.0, 0.0, 32.613]], "elements": ["Sn", "Sn", "Sn", "Sn", "Sn", "Zr", "Zr", "Zr", "Zr", "Zr", "C", "C", "C", "C", "C", "Zr", "Zr", "Zr", "Zr", "Zr", "Sn", "Sn", "Sn", "Sn", "Sn", "Zr", "Zr", "Zr", "Zr", "Zr", "C", "C", "C", "C", "C", "Zr", "Zr", "Zr", "Zr", "Zr", "Nb", "Nb", "Nb", "Nb", "Nb", "Nb", "Nb", "Nb", "Nb", "Nb", "Nb", "Nb", "Nb", "Nb", "Nb", "Nb", "Nb", "Nb", "Nb", "Nb", "Nb", "Nb", "Nb", "Nb"], "positions_angstrom": [[4.782, 0.822, 17.75], [5.007, 6.816, 17.826], [1.58, 1.292, 17.707], [3.666, 4.009, 17.828], [1.719, 6.592, 17.732], [1.682, 4.825, 15.313], [5.024, -0.975, 15.294], [3.36, 1.969, 15.302], [5.088, 4.868, 15.32], [1.686, -0.961, 15.334], [3.37, 5.829, 14.1], [1.676, 2.91, 14.055], [5.068, 2.915, 14.082], [6.743, 5.828, 14.063], [3.352, 0.013, 14.068], [5.048, 0.974, 12.813], [3.36, -1.944, 12.816], [1.683, 0.973, 12.813], [3.379, 3.892, 12.82], [1.694, 6.796, 12.823], [1.683, 4.858, 10.399], [5.048, -0.972, 10.399], [3.366, 1.943, 10.399], [5.048, 4.858, 10.399], [1.683, -0.972, 10.399], [5.047, 0.976, 7.977], [3.364, -1.939, 7.977], [1.681, 0.976, 7.977], [3.364, 3.89, 7.977], [1.681, 6.805, 7.977], [3.364, 5.834, 6.723], [1.681, 2.919, 6.723], [5.047, 2.919, 6.723], [5.047, -2.91, 6.723], [3.364, 0.004, 6.723], [1.681, 4.862, 5.5], [5.047, -0.967, 5.5], [3.364, 1.947, 5.5], [5.047, 4.862, 5.5], [1.681, -0.967, 5.5], [5.818, 4.785, 20.174], [5.373, 1.936, 20.225], [6.536, 7.641, 20.158], [8.346, 3.312, 20.184], [7.766, 0.252, 20.303], [9.024, 6.076, 20.206], [7.43, 5.459, 22.406], [6.866, 2.555, 22.403], [6.29, -0.378, 22.433], [4.919, 6.919, 22.405], [4.337, 4.027, 22.394], [3.784, 1.084, 22.393], [5.889, 4.738, 24.635], [5.328, 1.824, 24.635], [6.45, 7.653, 24.635], [8.413, 3.281, 24.635], [7.852, 0.366, 24.635], [8.974, 6.196, 24.635], [7.431, 5.467, 26.965], [6.87, 2.552, 26.965], [6.309, -0.362, 26.965], [4.907, 6.924, 26.965], [4.346, 4.01, 26.965], [3.785, 1.095, 26.965]]}, "run_times": ["search of a film's placings with PET-MAD (64 atoms): 38 s on 16 vCPUs (AMD EPYC).", "r²SCAN+rVV10 relaxation of a slab, 5 runs (24 to 64 atoms): 19 to 108 s each on 16 vCPUs (AMD EPYC)."]}